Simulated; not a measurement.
{"formula": "RbBeCrTe3", "space_group": "Cmcm", "property": "Bader charges", "method": {"name": "r²SCAN+rVV10, with Bader's analysis of the density", "program": "our DFT code", "known_error": "In our tests on over 100 crystals, our DFT code's and VASP's mean charges of an element differed by 0.01 e in the median, and by about 0.3 e at most, in perchlorates, where our DFT code's match a calculation with all the electrons."}, "notes": ["Sites are numbered by element in the order of the structure's list, and are given only where an element's atoms differ by 0.05 e or more.", "A Bader charge is not an oxidation state: in a salt it's usually smaller, and in an alloy it also counts how the atoms share the space.", "Our own script averages the atoms' charges, and gives any maximum of the density on a bond between two like atoms of a non-metal or metalloid to those atoms.", "Electrons between the atoms, as in an electride, count as an atom's unless the density has a maximum there.", "The values leave out spin–orbit coupling.", "The remaining notes are on the crystal's structure and ground state.", "r²SCAN+rVV10 can give a metal moments that are too large, or that the real one lacks, and can choose the wrong order."], "caution": "The crystal's structure or ground state is in some doubt; see the notes after the results.", "structure": {"cell": {"a": 4.02, "b": 15.944, "c": 10.725}, "sites": [["Rb", "4c", 0, 0.2536, 0.25], ["Be", "4c", 0, 0.5379, 0.25], ["Cr", "4a", 0, 0, 0], ["Te", "4c", 0, 0.9446, 0.25], ["Te", "8f", 0, 0.3859, 0.5529]], "relaxed_in": "r²SCAN+rVV10", "starting_structure": "a calculated one from the Open Quantum Materials Database"}, "values": {"mean_charges_e": {"Rb": 0.79, "Be": 1.54, "Cr": 1.05, "Te": -1.13}, "charges_of_unlike_sites_e": {"Te1": -1.2, "Te2": -1.1}, "mean_basin_volumes_Å3": {"Rb": 28.4, "Be": 3.1, "Cr": 12.4, "Te": 42.6}}, "ground_state": {"method": "r²SCAN+rVV10", "program": "our DFT code", "energy_above_hull_meV_per_atom": 14, "magnetic_order": "ferromagnetic", "kind_of_order_is_decided_in_this_method": false}, "notes_on_the_results": {"notes": ["The remaining notes are on the crystal's structure and ground state.", "The magnetic order is undecided, since the lowest states are too close to rank with confidence."]}, "run_times": {"this_property": ["Our DFT code, r²SCAN+rVV10 single point with Bader charges (12 atoms, 320 k-points, spin-polarised): 68 s on 16 vCPUs (Intel Xeon)."]}}